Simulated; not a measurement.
{"formula": "Ca2BN2Br", "space_group": "R-3m", "property": "relaxed structure and formation energy", "method": {"name": "r²SCAN", "program": "dft", "known_error": "On compounds other than oxides and halides in our tests, it missed measured formation enthalpies by 0.06 eV per atom and volumes by 1.6% on average. Its competing phases and elements may have used any of our builds. Put on one zero, their energies agreed within 0.13 meV per atom in nine of ten, but about one magnetic run in fifty ended in another state."}, "notes": ["A learned potential took the relaxation's first steps, and DFT finished it. No distortion of lower symmetry was looked for, except any that an order of spins or orbitals brings, so the crystal may be unstable against one.", "The hull is built from a list of measured and predicted phases of these elements, in the same method. Most of those were relaxed by a learned potential and then loosely by DFT, which in a few left the potential's cell as it was.", "Our list of phases has no other structure of this formula, so none was compared.", "The gap in r²SCAN is typically 20 to 30% too narrow, by our tests."], "values": {"formation_energy_eV_per_atom": -1.643, "energy_above_hull_meV_per_atom": 0, "cohesive_energy_eV_per_atom": 5.19, "band_gap_eV": 3.47, "gap_is_direct": false, "least_direct_gap_eV": 3.81, "density_g_per_cm3": 2.97, "volume_Å3_per_atom": 18.52, "magnetic_order": "none", "dimensions_of_bonding": 3, "is_polar": false, "nearest_neighbours_Å": {"B–N": 1.34, "Ca–N": 2.36, "Ca–Br": 3.12}, "neighbours": {"Ca": "3 N at 2.36 Å, 3 B at 3.08 Å and 3 Br at 3.12 Å", "B": "2 N at 1.34 Å (180° apart)", "N": "1 B at 1.34 Å and 3 Ca at 2.36 Å", "Br": "6 Ca at 3.12 Å"}, "shortest_distances_of_other_pairs_Å": {"Ca–Ca": 3.86}, "lowest_mixture_of_other_formulas": [{"formula": "Ca3B2N4", "space_group": "Cmce", "share_of_atoms": 0.75, "formation_energy_eV_per_atom": -1.361, "structure_is_from": "the Materials Project"}, {"formula": "CaBr2", "space_group": "R-3m", "share_of_atoms": 0.25, "formation_energy_eV_per_atom": -2.313, "structure_is_from": "Alexandria"}], "energy_above_that_mixture_meV_per_atom": -44}, "structure": {"cell": {"a": 3.858, "c": 25.866}, "sites": [["Ca", "6c", 0, 0, 0.2512], ["B", "3a", 0, 0, 0], ["N", "6c", 0, 0, 0.0518], ["Br", "3b", 0, 0, 0.5]], "relaxed_in": "r²SCAN", "before_relaxation": {"source": "a calculated one, made by putting other elements into a structure from the Materials Project or the Crystallography Open Database and relaxing it with the learned potential PET-OMat", "space_group": "R-3m", "cell": {"a": 3.884, "c": 26.099}, "sites": [["Ca", "6c", 0, 0, 0.2514], ["B", "3a", 0, 0, 0], ["N", "6c", 0, 0, 0.0517], ["Br", "3b", 0, 0, 0.5]]}}, "notes_on_the_results": {"notes": ["Through its 3 N and 3 Br, Ca shares edges with 9 Ca, and corners with 3 Ca (Ca–Br–Ca 180°). That count leaves out B.", "The formation energy is relative to fcc Ca, α-rhombohedral B, N₂ molecules and solid Br₂.", "The CaBr₂ in the mixture lies 8 meV per atom below a measured form, which is in space group Pnnm (COD 4031227).", "The relaxed crystal is itself among the listed phases, one from our own calculations.", "No moments survive from a start with parallel spins.", "The band gap is indirect, from the zone-boundary point k = (0.5, 0, 0.5) to Γ. The least direct gap lies at Γ. Here k is in the reciprocal axes of the conventional cell."]}, "run_times": {"relaxation_and_ground_state": ["The learned potential PET-MAD, first guess at the structure, which DFT may not use (6 atoms): 8 s on 4 vCPUs (AMD EPYC).", "r²SCAN single point, 2 runs (6 atoms): 5 s (100 k-points, spin-polarised) and 6 s (432 k-points) on 4 vCPUs (AMD EPYC).", "r²SCAN relaxation (6 atoms, 100 k-points, 4 steps): 6 s on 4 vCPUs (AMD EPYC).", "r²SCAN single point with band energies, 2 runs (6 atoms, 100 k-points): 6 s (bands at 28 k-points) and 8 s (bands at 81 k-points) on 4 vCPUs (AMD EPYC).", "Together these used 2.6 vCPU-minutes."]}}